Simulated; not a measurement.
{"formula": "CuIn3Se5", "space_group": "P1", "property": "second-order optical susceptibility", "method": {"name": "r²SCAN perturbation theory to third order, for the electrons at low frequency with the ions held, on the structure from r²SCAN+rVV10", "program": "The DFT code, with our own scripts for the figures over directions", "known_error": "The error of these figures isn't known, since our tests against measurement counted no such run."}, "notes": ["The response has local fields but no excitons, and keeps r²SCAN's own gap, which is about 0.6 eV on its k-mesh, though a mesh can miss the band edges.", "Copper's filled 3d levels lie too high in r²SCAN, which often makes the gap far too narrow, so the electrons' response may be several times too large.", "The remaining notes are on the crystal's structure and ground state.", "r²SCAN+rVV10 puts Cu's and Ag's filled d levels too high, so such a compound's gap is typically 0.6 to 1.1 eV too narrow, and can close."], "caution": "Some of these results are doubtful; see the notes after them.", "structure": {"cell": {"a": 5.736, "b": 7.06, "c": 7.08, "alpha": 80.2, "beta": 66.19, "gamma": 66.24}, "sites": [["Cu", "1a", 0, 0, 0], ["In", "1a", 0.4312, 0.3665, 0.8015], ["In", "1a", 0.6547, 0.5809, 0.1975], ["In", "1a", 0.8395, 0.8003, 0.5813], ["Se", "1a", 0.0921, 0.2536, 0.1195], ["Se", "1a", 0.2747, 0.4571, 0.484], ["Se", "1a", 0.4509, 0.7052, 0.9007], ["Se", "1a", 0.6509, 0.9188, 0.2889], ["Se", "1a", 0.9229, 0.0933, 0.683]], "relaxed_in": "r²SCAN+rVV10", "starting_structure": "a calculated one from the Materials Project"}, "values": {"powder_d_pm_per_V": null, "largest_d_with_pump_and_harmonic_polarised_alike_pm_per_V": null}, "ground_state": {"method": "r²SCAN+rVV10", "program": "dft", "energy_above_hull_meV_per_atom": 4, "magnetic_order": "none"}, "notes_on_the_results": {"notes": ["This run failed a check, so its figures are only in these notes, as calculated, and aren't given as values. In r²SCAN+rVV10 the least direct gap is only 0.55 eV, under our limit of 0.7 eV, below which a response of third order depends strongly on the gap, and may not be converged.", "d = χ⁽²⁾/2 in pm/V, with x along a and y in the plane of a and b: d₁₄ = +55.2, d₁₃ = −49.2, d₁₂ = +25.4, d₃₃ = −24.8, d₃₂ = +21.7, d₃₁ = +13.8, d₁₁ = −10.2, d₁₆ = −10.1, d₂₂ = −8.56, d₂₃ = −5.83, and symmetry gives the rest.", "Kurtz and Perry's root mean square over orientations, as for a powder, is 61.3 pm/V. With the pump and its harmonic polarised alike, d reaches 111 pm/V, at θ = 50° from z and φ = −144° from x.", "The electrons' refractive index at low frequency is 2.894 for light polarised at θ = 45° from z and φ = 117° from x; 2.936 at θ = 47° from z and φ = −43° from x; 2.944 at θ = 80° from z and φ = −143° from x (x lies along a, and z is normal to a and b). Miller's ratio, the powder's d over the cube of the mean susceptibility of 7.55, is 0.142 pm/V. The run bounds its own numerical error at 0.09 pm/V in an entry of d."]}, "run_times": {"this_property": ["r²SCAN DFPT Raman tensors and χ⁽²⁾ with their ground state (9 atoms, 4×4×4 k-mesh, 252-point k-mesh for the density and further k-points of its own for the field's response): 2.1 h on 16 vCPUs (Intel Xeon)."]}}